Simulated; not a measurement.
{"formula": "ThGeO4", "space_group": "I4_1/amd", "property": "surface energy and band edges", "of": {"face": "(1 0 0)", "termination": "O, with ThGeO2 at 1.32 Å beneath it as cut"}, "method": {"name": "r²SCAN on a slab, with HSE06 for the band edges that are marked so", "program": "dft", "known_error": "In our tests on ten faces, ionisation energies were on average 0.4 eV off in HSE06 and 0.8 in r²SCAN, and up to 1.1 and 1.7 too low (MgO), and seven faces' affinities 0.3 and 0.4 eV off on average, and up to 0.9 and 1.2; the surface energy is untested."}, "notes": ["The band edges are the crystal's own, and leave out the face's states in the gap.", "The cut breaks 8.4 Th–O (2.36 Å) bonds per nm², for the two new faces together.", "The slab is bare and stoichiometric. A learned potential (PET-OMat) chose its cut and starting positions, from which r²SCAN relaxed it, with its middle held. A reconstruction may have been missed.", "The values leave out spin–orbit coupling.", "The remaining notes are on the crystal's structure and ground state.", "The gap in r²SCAN is typically 20 to 30% too narrow, by our tests."], "values": {"surface_energy_J_per_m2": 0.87, "ionisation_energy_eV": 7.57, "electron_affinity_eV": 2.87, "ionisation_energy_hse06_eV": 8.34, "electron_affinity_hse06_eV": 2.51, "gap_at_face_eV": 4.41, "filled_surface_states_above_valence_top_eV": 0.3, "tensile_surface_stress_averaged_over_directions_N_per_m": 1.4, "outer_atoms_move_out_from_slab_middle_A": {"O": -0.09}}, "structure": {"origin_choice": 2, "cell": {"a": 7.258, "c": 6.556}, "sites": [["Th", "4a", 0, 0.75, 0.125], ["Ge", "4b", 0, 0.25, 0.375], ["O", "16h", 0, 0.0682, 0.1981]], "relaxed_in": "r²SCAN", "starting_structure": "a measured one from the Crystallography Open Database", "slab": {"atoms": 60, "thickness_A": 18.1, "surface_cell": {"a": 6.56, "b": 7.26, "gamma": 90.0}}}, "ground_state": {"method": "r²SCAN", "program": "dft", "energy_above_hull_meV_per_atom": 0, "magnetic_order": "none"}, "run_times": {"this_property": ["The learned potential PET-OMat, first guess at the structure, which DFT may not use (12 atoms): 9 s on 4 vCPUs (AMD EPYC).", "The learned potential PET-OMat, screening and relaxations of candidate slabs, 3 runs (at most 128 atoms): from 90 s (1 face) to 11 min (13 faces) on 16 vCPUs (AMD EPYC), summing to 15 min.", "r²SCAN relaxation in a fixed cell, 3 runs (9 k-points, cell with vacuum, 6 steps): from 20 s (24 atoms) to 46 s (60 atoms) on 4 vCPUs, summing to 1.7 min.", "r²SCAN relaxation in a fixed cell, 3 runs (9 k-points, cell with vacuum): from 18 s (36 atoms, 5 steps) to 19 s (60 atoms, 5 steps) on 16 vCPUs (AMD EPYC), summing to 55 s.", "r²SCAN single point, 9 runs: from 12 s (12 atoms, 80 k-points) to 29 s (60 atoms, 12 k-points, cell with vacuum) on 4 vCPUs, summing to 2.9 min.", "r²SCAN single point, 3 runs (16 k-points, cell with vacuum): from 14 s (36 atoms) to 23 s (60 atoms) on 16 vCPUs (AMD EPYC), summing to 55 s.", "r²SCAN single point with band energies, 3 runs (cell with vacuum): from 23 s (36 atoms, 16 k-points, bands at 20 k-points) to 59 s (60 atoms, 16 k-points, bands at 13 k-points) on 16 vCPUs (AMD EPYC), summing to 1.9 min.", "r²SCAN single point with band energies, 2 runs (12 atoms, bands at 1 k-point): 6 s (3×3×3 k-mesh) and 8 s (45 k-points) on 4 vCPUs.", "HSE06 single point with band energies (12 atoms, 3×3×3 k-mesh, bands at 2 k-points): 15 s on 16 vCPUs (AMD EPYC).", "HSE06 single point, 3 runs (4 k-points, cell with vacuum): from 17 s (24 atoms) to 30 s (36 atoms) on 16 vCPUs (AMD EPYC), summing to 76 s.", "Together these used 5.6 vCPU-hours.", "These runs were for 3 cuts of its faces together."]}}